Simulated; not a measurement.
{"formula": "Ba2Au3Zn5", "space_group": "Ibam", "property": "relaxed structure and formation energy", "method": {"name": "r²SCAN", "program": "dft", "known_error": "On alloys and other crystals with few anions or none in our tests, it missed measured formation enthalpies by 0.05 eV per atom and volumes by 1.5% on average. Its competing phases and elements may have used any of our builds. Put on one zero, their energies agreed within 0.13 meV per atom in nine of ten, but about one magnetic run in fifty ended in another state."}, "notes": ["A learned potential took the relaxation's first steps, and DFT finished it. No distortion of lower symmetry was looked for, except any that an order of spins or orbitals brings, so the crystal may be unstable against one.", "The values with spin–orbit coupling rest on a further run, with no atom moved. All the others leave it out.", "The hull is built from a list of measured and predicted phases of these elements, in the same method. Most of those were relaxed by a learned potential and then loosely by DFT, which in a few left the potential's cell as it was.", "In our tests the cohesive energies of 22 transition metals missed by 0.4 eV per atom on average, and a compound carries its elements' errors in proportion.", "The states at the Fermi level are averaged over about 0.1 eV.", "A label such as Au1 counts that element's sites, in the structure's order.", "The formation energy is relative to bcc Ba, fcc Au and hcp Zn.", "Our list of phases has no other structure of this formula, so none was compared."], "values": {"formation_energy_eV_per_atom": -0.463, "energy_above_hull_meV_per_atom": 31, "cohesive_energy_eV_per_atom": 2.63, "band_gap_eV": 0.0, "states_at_fermi_level_per_eV_per_atom": 0.49, "unenhanced_sommerfeld_coefficient_mJ_per_K2_per_mol_of_atoms": 1.15, "density_g_per_cm3": 8.83, "volume_Å3_per_atom": 22.43, "magnetic_order": "none", "formation_energy_with_spin_orbit_eV_per_atom": -0.471, "band_gap_with_spin_orbit_eV": 0.0, "states_at_fermi_level_with_spin_orbit_per_eV_per_atom": 0.46, "dimensions_of_bonding": 3, "is_polar": false, "nearest_neighbours_Å": {"Au–Zn": 2.63, "Zn–Zn": 2.65, "Ba–Au": 3.38}, "neighbours": {"Ba": "6 Au at 3.38 to 3.60 Å and 11 Zn at 3.47 to 3.62 Å", "Au1": "4 Zn at 2.67 Å, 2 Au at 3.35 Å and 4 Ba at 3.39 Å", "Au2": "5 Zn (2 at 2.63 and 3 at 2.67 Å) and 4 Ba (1 at 3.38, 1 at 3.45 and 2 at 3.60 Å)", "Zn1": "4 Au at 2.67 Å, 2 Zn at 2.96 Å and 4 Ba at 3.60 Å [2 more Zn at 3.35 Å]", "Zn2": "2 Au at 2.63 Å, 3 Zn (2 at 2.65 and 1 at 2.96 Å) and 4 Ba (2 at 3.50 and 2 at 3.51 Å) [2 more Zn at 3.35 Å]", "Zn3": "2 Zn at 2.65 Å, 3 Au at 2.67 Å and 5 Ba at 3.47 to 3.62 Å"}, "lowest_mixture_of_other_formulas": [{"formula": "BaAu2Zn3", "space_group": "Cmcm", "share_of_atoms": 0.36, "formation_energy_eV_per_atom": -0.493, "structure_is_from": "our own calculations"}, {"formula": "Ba2Au3Zn", "space_group": "Fmmm", "share_of_atoms": 0.36, "formation_energy_eV_per_atom": -0.712, "structure_is_from": "OQMD"}, {"formula": "BaZn13", "space_group": "Fm-3c", "share_of_atoms": 0.28, "formation_energy_eV_per_atom": -0.216, "structure_is_from": "the Materials Project"}], "energy_above_that_mixture_meV_per_atom": 31}, "structure": {"cell": {"a": 10.451, "b": 12.804, "c": 6.706}, "sites": [["Ba", "8j", 0.2369, 0.1248, 0], ["Au", "4a", 0, 0, 0.25], ["Au", "8j", 0.1367, 0.3816, 0], ["Zn", "4b", 0.5, 0, 0.25], ["Zn", "8g", 0, 0.2688, 0.25], ["Zn", "8j", 0.1089, 0.8645, 0]], "relaxed_in": "r²SCAN", "before_relaxation": {"source": "a calculated one from the Alexandria database", "space_group": "Ibam", "cell": {"a": 10.192, "b": 13.896, "c": 6.594}, "sites": [["Ba", "8j", 0.2459, 0.1225, 0], ["Au", "4a", 0, 0, 0.25], ["Au", "8j", 0.1253, 0.3765, 0], ["Zn", "4b", 0.5, 0, 0.25], ["Zn", "8g", 0, 0.2551, 0.25], ["Zn", "8j", 0.1131, 0.8699, 0]]}}, "notes_on_the_results": {"notes": ["No lower state came from starting with parallel spins."]}, "run_times": {"relaxation_and_ground_state": ["The learned potential PET-MAD, first guess at the structure, which DFT may not use (20 atoms): 16 s on 4 vCPUs (AMD EPYC).", "r²SCAN single point, 2 runs (20 atoms): 47 s (96 k-points, light settings) and 61 s (24 k-points, spin-polarised) on 4 vCPUs (Intel Xeon).", "r²SCAN single point, 3 runs (20 atoms): from 23 s (256 k-points) to 29 s (96 k-points, spin-polarised, light settings) on 16 vCPUs (Intel Xeon), summing to 77 s.", "r²SCAN relaxation, 2 runs (20 atoms): 26 s (96 k-points, 9 steps) and 42 s (256 k-points, 6 steps) on 16 vCPUs (Intel Xeon).", "r²SCAN single point with band energies (20 atoms, 96 k-points, bands at 117 k-points): 27 s on 16 vCPUs (Intel Xeon).", "r²SCAN single point with density of states (20 atoms, 45 k-points, 360-point k-mesh for the density of states): 53 s on 16 vCPUs (Intel Xeon).", "r²SCAN+SOC single point with density of states (20 atoms, 45 k-points, 360-point k-mesh for the density of states): 97 s on 16 vCPUs (Intel Xeon).", "Together these used 94 vCPU-minutes."]}}